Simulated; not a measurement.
{"material": "amorphous In₂₀Ge₁₉Te₆₁", "family": "selector and phase-change alloys", "design": {"base": "Te", "second": "Ge", "second_percent": 19, "third": "In", "third_percent": 20, "fourth": null, "fourth_percent": 0}, "nominal_atomic_percent": {"Ge": 19.0, "In": 20.0, "Te": 61.0}, "method": "One cell of this glass, which learned potentials quenched from the melt and DFT then relaxed. One cell's values scatter about the glass's. The melts were cooled under a load, which was chosen to bring six trial glasses near their measured densities. So fast a quench leaves more disorder than a real glass has, and the composition may really crystallise or unmix. VASP then calculated the cells in r²SCAN+rVV10 at one k-point, without spin. A cell counts as relaxed if no force is over 0.15 eV/Å. A learned potential proposes how the ions follow a strain or a field, and directions in which it slides are pinned. That can leave one cell's modulus a fifth too high. The moduli are Voigt's averages, an upper bound. Neighbours are counted within 0.4 Å of the sum of their covalent radii but not across four-membered rings, and their means are over the atoms. The mean bond length averages each kind of bond's median. The formation energy is from the elements' crystals and molecules, whose runs had their own cutoff and k-meshes, with no correction. The electrons' responses are plain r²SCAN's. The spectrum is of independent electrons on a finer mesh, with the empty bands raised by HSE06's shift. Tauc's line is fitted where α is 100,000 to 400,000 per cm. The index is at 1550 nm, from that spectrum alone. The index leaves out the defects' absorption, below the Tauc gap or under 0.25 eV in r²SCAN. A nearly gapless cell's index can be a fifth from the others'.", "check_against_measurements": {"summary": "Against measurements on chalcogenide films and glasses, this method's mean error, and its root-mean-square error in a change, were: density 3% low and 4% (32 cases, and 1 with no value); Young's modulus 14% low and 20% (32 cases); index 7% high and 11% (18 cases); dielectric constant κ 4% high and 24% (8 cases, and 2 with no value); Tauc gap 22% low and 29% (27 cases). Over amorphous materials of all sorts, they were 1% high and 2% for 50 bond lengths, and 1% high and 13% for 53 coordination numbers. Between like materials the Tauc gap did no better than predicting no change. There were too few cases to judge dielectric constant κ. No formation energy or thermal conductivity was compared.", "properties": {"density": {"bar": "met", "least_change_taken_as_resolved": "10%"}, "Young's modulus": {"bar": "missed, with an error in a change of 20%, against a bar of 13% and 44% for predicting no change", "least_change_taken_as_resolved": "22%"}, "refractive index": {"bar": "missed, with an error in a change of 11%, against a bar of 3.5% and 22% for predicting no change", "least_change_taken_as_resolved": "13%"}, "mean bond length": {"bar": "missed, with an error in a change of 2.7% among films, against a bar of 2% and 22% for predicting no change", "least_change_taken_as_resolved": "4%"}, "mean coordination number": {"bar": "missed, with an error in a change of 13% (15% among films), against a bar of 10% and 69% for predicting no change", "least_change_taken_as_resolved": "17%"}}, "failed": {"Tauc gap, between like materials": "an error in a change of 29%, against a bar of 9% and 24% for predicting no change"}}, "atoms_in_the_cell": {"Ge": 19, "In": 20, "Te": 61}, "density_g_per_cm3": 5.649, "youngs_modulus_gpa": 27.188, "mean_coordination": 3.06, "mean_bond_length_angstrom": 2.804, "formation_energy_ev_per_atom": -0.139, "bulk_modulus_gpa": 20.235, "shear_modulus_gpa": 10.653, "failures": [], "structure_from_the_learned_potential": {"cubic_cell_side_angstrom": 14.923, "positions_angstrom": {"Ge": [[12.047, 2.51, 8.238], [5.015, 2.334, 12.144], [7.507, 11.43, 5.55], [13.074, 6.812, 8.829], [9.95, 10.856, 2.398], [1.442, 4.0, 14.784], [7.073, 5.019, 11.521], [3.125, 1.121, 5.306], [5.186, 2.345, 5.98], [1.803, 7.328, 7.661], [8.927, 8.644, 4.872], [3.6, 3.611, 2.83], [9.604, 5.793, 8.444], [7.123, 9.202, 13.95], [14.743, 0.403, 6.705], [12.924, 14.538, 14.339], [10.561, 13.862, 6.832], [14.751, 6.218, 12.538], [8.012, 7.817, 0.954]], "In": [[13.588, 11.787, 3.43], [10.421, 11.427, 13.494], [4.524, 14.552, 8.723], [1.305, 10.016, 9.774], [1.014, 8.604, 3.24], [10.879, 9.858, 8.783], [1.123, 12.371, 0.593], [11.391, 4.168, 4.608], [7.657, 5.137, 4.624], [12.535, 3.603, 0.122], [10.477, 6.788, 12.324], [2.567, 3.374, 8.372], [4.203, 6.459, 13.938], [4.493, 8.792, 4.913], [12.603, 13.854, 9.962], [9.048, 1.275, 12.962], [6.239, 13.107, 12.287], [11.364, 0.302, 2.867], [7.391, 13.756, 1.147], [2.478, 13.187, 12.022]], "Te": [[9.141, 0.35, 4.694], [12.539, 6.319, 14.287], [14.798, 3.134, 1.684], [11.135, 11.185, 4.684], [1.441, 6.651, 14.746], [7.47, 6.753, 9.583], [3.943, 3.357, 0.151], [13.387, 7.463, 3.271], [10.185, 13.138, 1.06], [14.041, 14.484, 2.972], [0.518, 3.509, 12.438], [6.706, 0.837, 7.44], [7.362, 1.465, 0.246], [4.326, 14.72, 13.528], [8.09, 12.878, 7.788], [4.446, 5.045, 11.434], [7.514, 9.917, 2.748], [2.731, 12.245, 2.982], [11.881, 1.849, 12.878], [3.104, 1.445, 10.372], [8.301, 5.463, 13.765], [5.28, 8.532, 12.304], [3.776, 9.265, 2.147], [6.239, 2.932, 3.611], [12.28, 1.56, 5.699], [14.673, 8.959, 7.559], [0.418, 9.446, 12.398], [3.619, 8.697, 8.862], [7.574, 2.542, 10.765], [2.541, 14.004, 6.775], [8.138, 10.212, 8.585], [12.574, 11.897, 7.877], [2.488, 6.762, 5.176], [1.132, 2.708, 5.972], [5.303, 6.801, 1.629], [11.135, 4.806, 10.308], [10.741, 9.213, 0.6], [13.78, 5.515, 5.181], [6.866, 13.778, 3.961], [9.227, 3.832, 6.723], [8.984, 9.414, 12.087], [6.725, 7.391, 5.956], [10.971, 7.551, 7.047], [6.068, 11.61, 14.702], [0.996, 5.484, 9.342], [4.944, 4.465, 7.42], [9.74, 6.397, 3.256], [4.927, 11.231, 6.102], [12.419, 8.632, 10.825], [14.26, 1.211, 9.297], [10.572, 2.934, 2.092], [0.69, 14.758, 14.048], [8.941, 13.536, 11.893], [4.893, 12.128, 10.091], [10.371, 0.594, 9.114], [2.594, 10.768, 13.585], [0.936, 12.78, 9.751], [3.149, 0.945, 2.767], [1.052, 11.006, 4.895], [12.848, 12.509, 12.478], [14.169, 10.351, 1.093]]}}, "structure_relaxed_by_dft": {"cubic_cell_side_angstrom": 14.99, "positions_angstrom": {"Ge": [[11.938, 2.518, 8.277], [5.023, 2.311, 12.178], [7.512, 11.368, 5.441], [13.203, 6.818, 8.649], [9.984, 10.866, 2.422], [1.442, 4.076, 14.818], [7.113, 4.918, 11.54], [3.099, 1.234, 5.336], [5.135, 2.48, 6.06], [1.824, 7.378, 7.743], [8.95, 8.748, 4.922], [3.543, 3.706, 2.803], [9.703, 5.793, 8.553], [7.245, 9.111, 13.963], [14.749, 0.46, 6.707], [12.82, 14.53, 14.357], [10.68, 13.904, 6.798], [14.78, 6.241, 12.574], [8.115, 7.768, 0.983]], "In": [[13.579, 11.825, 3.414], [10.448, 11.473, 13.494], [4.512, 14.601, 8.705], [1.237, 10.145, 9.784], [1.193, 8.492, 3.505], [11.12, 9.949, 8.978], [1.03, 12.339, 0.59], [11.473, 4.326, 4.623], [7.699, 5.243, 4.777], [12.621, 3.546, 0.179], [10.548, 6.564, 12.381], [2.479, 3.406, 8.469], [4.255, 6.42, 13.976], [4.569, 8.814, 4.909], [12.758, 13.915, 9.92], [9.041, 1.254, 13.065], [6.197, 13.08, 12.259], [11.425, 0.322, 2.976], [7.552, 13.72, 1.075], [2.165, 13.424, 12.286]], "Te": [[9.145, 0.372, 4.713], [12.591, 6.258, 14.37], [14.934, 3.21, 1.728], [11.197, 11.104, 4.745], [1.474, 6.737, 14.725], [7.615, 6.759, 9.746], [3.951, 3.398, 0.116], [13.584, 7.62, 3.127], [10.382, 13.171, 1.097], [14.104, 14.557, 3.096], [0.482, 3.502, 12.508], [6.646, 0.802, 7.299], [7.358, 1.403, 0.292], [4.363, 14.763, 13.537], [8.246, 12.841, 7.611], [4.494, 5.063, 11.422], [7.536, 9.875, 2.718], [2.654, 12.292, 2.952], [11.9, 1.817, 12.96], [3.069, 1.418, 10.412], [8.287, 5.327, 13.822], [5.344, 8.528, 12.344], [3.728, 9.261, 2.135], [6.176, 3.113, 3.694], [12.333, 1.712, 5.7], [14.748, 8.99, 7.519], [0.367, 9.509, 12.403], [3.589, 8.874, 8.869], [7.611, 2.439, 10.774], [2.523, 14.126, 6.718], [8.469, 10.692, 9.409], [12.706, 11.966, 7.792], [2.611, 6.695, 5.274], [1.067, 2.79, 6.023], [5.319, 6.856, 1.629], [11.319, 4.707, 10.31], [10.7, 9.244, 0.546], [13.888, 5.717, 5.138], [6.996, 13.725, 3.924], [9.299, 3.868, 6.787], [9.196, 9.258, 12.131], [6.779, 7.515, 6.134], [10.917, 7.699, 7.152], [6.228, 11.547, 14.677], [1.013, 5.585, 9.515], [4.875, 4.555, 7.582], [9.808, 6.446, 3.356], [4.925, 11.31, 6.037], [12.649, 8.465, 10.85], [14.229, 1.343, 9.301], [10.642, 2.945, 2.127], [0.553, 14.87, 14.3], [8.961, 13.586, 11.982], [5.023, 12.144, 9.951], [10.4, 0.478, 9.146], [2.573, 10.882, 13.583], [0.919, 12.94, 9.828], [3.176, 1.024, 2.791], [1.012, 11.04, 4.878], [12.908, 12.54, 12.454], [13.866, 10.632, 0.916]]}}, "run_times": ["melt and quench on a learned NEP in LAMMPS, and an anneal on PET-MAD-S 1.6, 6 runs (100 atoms): 1,054 to 1,424 s each on 4 vCPUs (AMD EPYC).", "r²SCAN+rVV10 relaxation in VASP, 6 runs (100 atoms): 400 to 1,157 s each on 16 vCPUs (AMD EPYC, Intel Xeon).", "r²SCAN response to a field in VASP, 3 runs (100 atoms): 2,599 to 8,331 s each on 16 vCPUs (AMD EPYC).", "r²SCAN+rVV10 force constants in VASP, 3 runs (100 atoms): 586 to 1,997 s each on 16 vCPUs (AMD EPYC, Intel Xeon).", "r²SCAN+rVV10 elastic constants in VASP, 6 runs (100 atoms): 774 to 1,671 s each on 16 vCPUs (AMD EPYC, Intel Xeon).", "HSE06 levels in VASP, 4 runs (100 atoms): 136 to 308 s each on 16 vCPUs (AMD EPYC).", "r²SCAN optical spectrum in VASP, 4 runs (100 atoms): 415 to 808 s each on 16 vCPUs (AMD EPYC).", "r²SCAN response to a field in VASP, with no result: 8,748 s on 16 vCPUs (AMD EPYC)."]}